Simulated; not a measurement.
{"formula": "NiH2P2O6·6H2O", "space_group": "P2_1/c", "property": "effective masses", "method": {"name": "r²SCAN+U+rVV10 without spin–orbit coupling or phonons, as the bare bands' conductivity masses, averaged over each edge's carriers at 300 K", "program": "The DFT code and BoltzTraP2 26.3.1"}, "notes": ["A carrier's mass is the harmonic mean over directions.", "The distance to the next band is the least at one k-point, among the states within 0.1 eV of the edge.", "A density-of-states mass is that of one band with both spins which would hold as many carriers.", "The moments are held in their order, which a real crystal may have lost at 300 K. Another order, even of nearly the same energy, can halve or double a heavy mass.", "Values are capped at 50 mₑ. A heavier mass is only rough, and the interpolation's noise can make it far too light.", "These masses can depend strongly on the U, and with the same U two codes differed by a quarter in one of our tests. Real carriers in such a crystal may hop as small polarons, which are left out.", "Coordinates of k are in the reciprocal axes of the conventional cell.", "The remaining notes are on the crystal's structure and ground state.", "In our tests on oxides of divalent Mn or Ni, the gap in r²SCAN with a U was mostly too narrow, by up to 1.8 eV.", "r²SCAN+U+rVV10 can choose the wrong magnetic order, or give one to a crystal that really has none."], "caution": "Some of these results are doubtful; see the notes after them.", "values": {"electron_mass_mₑ": "over 50", "electron_masses_by_direction_mₑ": {"at 8° from the normal to the ab plane": "over 50", "along b": "over 50", "at 8° from a": "over 50"}, "electron_density_of_states_mass_mₑ": 17, "effective_density_of_conduction_states_at_300_K_per_cm3": 1.8e+21, "conduction_bottom_at": "zone-boundary point k = (0.5, 0, 0)", "distance_to_the_next_conduction_band_of_its_spin_eV": 0.0, "distance_to_the_conduction_bottom_of_the_other_spin_eV": 0.54, "hole_mass_mₑ": 23, "hole_masses_by_direction_mₑ": {"along b": 8.7, "at 11° from c": "over 50", "at 11° from the normal to the bc plane": "over 50"}, "hole_density_of_states_mass_mₑ": 12, "effective_density_of_valence_states_at_300_K_per_cm3": 9.9e+20, "valence_top_at": "zone-boundary point k = (0.5, 0.5, −0.5)", "distance_to_the_next_valence_band_of_its_spin_eV": 0.0, "distance_to_the_valence_top_of_the_other_spin_eV": 0.2}, "structure": {"cell": {"a": 9.088, "b": 5.817, "c": 12.331, "beta": 129.45}, "sites": [["Ni", "2a", 0, 0, 0], ["H", "4e", 0.102, 0.1619, 0.8589], ["H", "4e", 0.1226, 0.6938, 0.7344], ["H", "4e", 0.1741, 0.2231, 0.7059], ["H", "4e", 0.2034, 0.1314, 0.6022], ["H", "4e", 0.3022, 0.7352, 0.0886], ["H", "4e", 0.3513, 0.5443, 0.3922], ["H", "4e", 0.3846, 0.5645, 0.6943], ["P", "4e", 0.4564, 0.145, 0.5301], ["O", "4e", 0.0148, 0.597, 0.6645], ["O", "4e", 0.1072, 0.194, 0.6067], ["O", "4e", 0.2804, 0.6029, 0.5963], ["O", "4e", 0.3137, 0.2127, 0.8996], ["O", "4e", 0.3553, 0.7085, 0.3664], ["O", "4e", 0.3966, 0.0491, 0.6105]], "relaxed_in": "r²SCAN+U+rVV10 (U = 2.4 eV on Ni)", "starting_structure": "a measured one from the Crystallography Open Database"}, "ground_state": {"method": "r²SCAN+U+rVV10", "program": "dft", "energy_above_hull_meV_per_atom": 29, "magnetic_order": "ferromagnetic", "kind_of_order_is_decided_in_this_method": false}, "notes_on_the_results": {"notes": ["Electrons, whose edge lies at the zone-boundary point k = (0.5, 0, 0): 78 mₑ at 8° from the normal to the ab plane, 250 along b and 560 at 8° from a, with a harmonic mean of 160. Their density-of-states mass, that of one band with both spins which would hold as many carriers as all their valleys do, is 17.2 mₑ. At the edge's own wavevector, the next band of its spin lies 0.02 eV higher. Among the states within 0.1 eV of the edge, that vertical distance falls to zero. The other spin's edge lies about 0.54 eV higher.", "Holes, whose edge lies at the zone-boundary point k = (0.5, 0.5, −0.5): 8.70 mₑ along b, 100 at 11° from c and 290 at 11° from the normal to the bc plane, with a harmonic mean of 23.4. Their density-of-states mass, that of one band with both spins which would hold as many carriers as all their valleys do, is 11.6 mₑ. Two bands of one spin meet at the edge, to within 5 meV. The other spin's edge lies about 0.20 eV lower.", "The remaining notes are on the crystal's structure and ground state.", "Its volume ends 5% smaller than in the measured structure from which it began. The calculation leaves out thermal and zero-point expansion.", "The magnetic order is undecided, since the lowest states are too close to rank with confidence."], "on_the_method": {"known_error": "We have no test on magnets or on crystals of molecules or on bands as narrow as its electrons' and holes', whose masses depend strongly on the functional and the U, and whose real carriers often hop as small polarons."}}, "run_times": {"this_property": ["r²SCAN+U+rVV10 single point with band energies, 4 runs (58 atoms, 80 k-points, spin-polarised): from 37 s (bands at 83 k-points) to 3.0 min (bands at 320 k-points) on 16 vCPUs, summing to 6.3 min.", "BoltzTraP2, band interpolation and Boltzmann transport (58 atoms, 14 bands, 82 irreducible k-points): 5 s on 4 vCPUs (AMD EPYC).", "Together these used 1.7 vCPU-hours."]}}